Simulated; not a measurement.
{"formula": "Sc2Pd4GaSi", "space_group": "Amm2", "property": "plasma frequency and Fermi velocity", "method": {"name": "r²SCAN", "program": "The DFT code and BoltzTraP2 26.3.1", "known_error": "In our tests on 28 metals, its plasma frequencies missed the measured ones by 13% in the median and were mostly too high, most of all in the magnets Fe and FeSn, at 1.7 and 2.6 times the measured."}, "notes": ["BoltzTraP2 interpolated the bands from 285 irreducible k-points. The sums over the Fermi surface are at 300 K, without spin–orbit coupling. The plasma frequency is Drude's, unscreened. All electrons are taken to have one mean free path λ, which isn't calculated. Correlations that make electrons heavier are left out."], "structure": {"cell": {"a": 7.218, "b": 3.518, "c": 10.186}, "sites": [["Sc", "2a", 0, 0, 0], ["Sc", "2b", 0.5, 0, 0.0825], ["Pd", "4c", 0.2063, 0, 0.6742], ["Pd", "4c", 0.3064, 0, 0.4018], ["Ga", "2a", 0, 0, 0.2794], ["Si", "2b", 0.5, 0, 0.8025]], "relaxed_in": "r²SCAN", "starting_structure": "a calculated one from the Open Quantum Materials Database"}, "values": {"plasma_frequency_eV": 3.43, "rms_fermi_velocity_1e5_m_per_s": 4.71, "resistivity_times_mean_free_path_1e-16_ohm_m2": 21.0, "lowest_plasma_frequency_eV": 2.39, "highest_plasma_frequency_eV": 4.61, "resistivity_times_mean_free_path_along_best_axis_1e-16_ohm_m2": 12.2, "resistivity_times_mean_free_path_along_worst_axis_1e-16_ohm_m2": 39.1}, "ground_state": {"method": "r²SCAN", "program": "dft", "energy_above_hull_meV_per_atom": 11, "magnetic_order": "none"}, "notes_on_the_results": {"notes": ["The plasma frequency is 4.61 eV along b, 2.87 along c and 2.39 along a, with a root mean square of 3.43. On their own k-mesh, these sums have 0.33 states per eV and atom at the Fermi level.", "The resistivity times λ is 12.2 × 10⁻¹⁶ Ω m² along b, 28.3 along c and 39.1 along a, with a harmonic mean of 21.0."]}, "run_times": {"this_property": ["r²SCAN single point with band energies (8 atoms, 400 k-points, bands at 120 k-points): 23 s on 4 vCPUs (AMD EPYC).", "r²SCAN single point with band energies, 2 runs (8 atoms, 400 k-points): 17 s (bands at 285 k-points) and 21 s (bands at 320 k-points) on 16 vCPUs (AMD EPYC).", "BoltzTraP2, band interpolation and Boltzmann transport, 2 runs (8 atoms, 5 bands): 4 s (120 irreducible k-points) and 5 s (285 irreducible k-points) on 4 vCPUs (AMD EPYC).", "Together these used 12 vCPU-minutes."]}}